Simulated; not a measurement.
{"formula": "C14H9NOS", "space_group": "P2_1", "property": "relaxed structure and formation energy", "method": {"name": "r²SCAN+rVV10", "program": "dft", "known_error": "On molecular and organic crystals with hydrogen in our tests, none with a Hubbard U, it put 14 formation energies 0.1 eV per atom below their measured enthalpies, and made volumes 5% too small, on average. Its competing phases and elements may have used any of our builds. Put on one zero, their energies agreed within 0.13 meV per atom in nine of ten, but about one magnetic run in fifty ended in another state."}, "notes": ["The hull is built from a list of measured and predicted phases of these elements, in the same method. Most of those were relaxed by a learned potential and then loosely by DFT, which in a few left the potential's cell as it was.", "The formation energy leaves out zero-point energy, which matters with so much hydrogen.", "The cohesive energy is relative to free atoms, and not to free molecules.", "An organic compound can lie far above the hull and still keep, since its bonds change only over high barriers.", "The groups are judged by their atoms' distances, and leave out bonds to metals.", "A label such as C1 counts that element's sites, in the structure's order.", "The formation energy is relative to graphite, H₂ molecules, O₂ molecules, N₂ molecules and orthorhombic S₈.", "Our list of phases has no other structure of this formula, so none was compared.", "In a crystal of molecules, the gap in r²SCAN+rVV10 was typically 35 to 45% narrower than by G₀W₀ in our tests."], "values": {"formation_energy_eV_per_atom": 0.003, "energy_above_hull_meV_per_atom": 245, "cohesive_energy_eV_per_atom": 5.37, "band_gap_eV": 2.69, "gap_is_direct": false, "least_direct_gap_eV": 2.75, "density_g_per_cm3": 1.44, "volume_Å3_per_atom": 10.6, "magnetic_order": "none", "covalent_groups_of_non_metals_per_formula_unit": {"C14H9NOS": 1}, "dimensions_of_bonding": 0, "is_polar": true, "nearest_neighbours_Å": {"C–H": 1.08, "C–N": 1.16, "C–O": 1.21, "C–C": 1.38, "C–S": 1.77}, "neighbours": {"C1 and C8": "3 C at 1.40 to 1.49 Å", "C2, C3, C5, C7, C9, C10, C12, C13 and C14": "1 H at 1.08 Å and 2 C at 1.38 to 1.40 Å (C–C–C 119 to 121°)", "C4": "1 O at 1.21 Å, 1 C at 1.49 Å (O–C–C 122°) and 1 S at 1.79 Å", "C6": "2 C at 1.39 and 1.40 Å (121° apart) and 1 S at 1.77 Å", "C11": "1 N at 1.16 Å and 1 C at 1.42 Å (N–C–C 179°)", "H1, H2, H3, H4, H5, H6, H7, H8 and H9": "1 C at 1.08 Å", "O": "1 C at 1.21 Å", "N": "1 C at 1.16 Å", "S": "2 C at 1.77 and 1.79 Å (101° apart)"}, "lowest_mixture_of_other_formulas": [{"formula": "C", "share_of_atoms": 0.51}, {"formula": "(NH4)2S", "space_group": "Fm-3m", "share_of_atoms": 0.159, "formation_energy_eV_per_atom": -0.377, "structure_is_from": "OQMD"}, {"formula": "CH4", "space_group": "I-43m", "share_of_atoms": 0.144, "formation_energy_eV_per_atom": -0.258, "structure_is_from": "the Materials Project"}, {"formula": "H2O", "space_group": "R-3", "share_of_atoms": 0.115, "formation_energy_eV_per_atom": -1.067, "structure_is_from": "the Materials Project"}, {"formula": "(NH4)2S5", "space_group": "P2_1/c", "share_of_atoms": 0.072, "formation_energy_eV_per_atom": -0.3, "structure_is_from": "the Materials Project"}], "energy_above_that_mixture_meV_per_atom": 245}, "structure": {"cell": {"a": 7.477, "b": 7.291, "c": 10.582, "beta": 107.21}, "sites": [["C", "2a", 0.015, 0, 0.2234], ["C", "2a", 0.0361, 0.8835, 0.0154], ["C", "2a", 0.066, 0.4098, 0.8967], ["C", "2a", 0.101, 0.52, 0.6847], ["C", "2a", 0.1458, 0.5578, 0.3381], ["C", "2a", 0.1703, 0.6447, 0.4595], ["C", "2a", 0.1982, 0.0655, 0.2531], ["C", "2a", 0.2202, 0.9493, 0.0462], ["C", "2a", 0.2873, 0.5673, 0.2775], ["C", "2a", 0.3015, 0.0417, 0.1652], ["C", "2a", 0.3253, 0.9178, 0.956], ["C", "2a", 0.3328, 0.7447, 0.5186], ["C", "2a", 0.4499, 0.6652, 0.3363], ["C", "2a", 0.4714, 0.7553, 0.4559], ["H", "2a", 0.0241, 0.311, 0.0767], ["H", "2a", 0.0175, 0.4827, 0.2931], ["H", "2a", 0.2087, 0.3605, 0.9189], ["H", "2a", 0.2634, 0.1339, 0.3462], ["H", "2a", 0.2719, 0.4986, 0.1841], ["H", "2a", 0.3488, 0.8147, 0.6117], ["H", "2a", 0.4442, 0.0906, 0.189], ["H", "2a", 0.4048, 0.3377, 0.5016], ["H", "2a", 0.4412, 0.1742, 0.7118], ["O", "2a", 0.2594, 0.4614, 0.711], ["N", "2a", 0.4085, 0.89, 0.8814], ["S", "2a", 0.0125, 0.1365, 0.4665]], "relaxed_in": "r²SCAN+rVV10", "before_relaxation": {"source": "a measured one from the Crystallography Open Database", "space_group": "P2_1", "cell": {"a": 7.499, "b": 7.835, "c": 10.624, "beta": 107.37}, "sites": [["C", "2a", 0.0193, 0, 0.2239], ["C", "2a", 0.0458, 0.8823, 0.0222], ["C", "2a", 0.056, 0.4081, 0.8907], ["C", "2a", 0.0973, 0.5221, 0.684], ["C", "2a", 0.151, 0.5654, 0.3502], ["C", "2a", 0.1729, 0.652, 0.4656], ["C", "2a", 0.1959, 0.0673, 0.2492], ["C", "2a", 0.2223, 0.9492, 0.0485], ["C", "2a", 0.2875, 0.5747, 0.2868], ["C", "2a", 0.298, 0.0428, 0.1617], ["C", "2a", 0.3299, 0.9184, 0.9577], ["C", "2a", 0.331, 0.751, 0.518], ["C", "2a", 0.4434, 0.6712, 0.3383], ["C", "2a", 0.4649, 0.7599, 0.4534], ["H", "2a", 0.0053, 0.3195, 0.0544], ["H", "2a", 0.0443, 0.5002, 0.3142], ["H", "2a", 0.1759, 0.3634, 0.9092], ["H", "2a", 0.2472, 0.1298, 0.3259], ["H", "2a", 0.2727, 0.5148, 0.2088], ["H", "2a", 0.3465, 0.8109, 0.5962], ["H", "2a", 0.417, 0.0893, 0.1791], ["H", "2a", 0.4292, 0.3266, 0.512], ["H", "2a", 0.465, 0.1769, 0.7043], ["O", "2a", 0.2488, 0.4594, 0.7052], ["N", "2a", 0.4122, 0.8926, 0.8861], ["S", "2a", 0.0067, 0.1465, 0.4574]]}}, "measured": ["Measured at 294 K: a = 7.499 Å, b = 7.835 Å, c = 10.624 Å and β = 107.37° (Acta Crystallographica E, 2006; COD 2207729). The relaxed volume is 7.5% smaller. In the measured cell, the relaxed fractional coordinates put every atom but H within 0.13 Å of its measured place, and every H within 0.28 Å. A measured place of H is often rough, above all where it was found with X-rays, which hardly see H and put it too near the atom that it is bonded to. One C atom's nearest N in the measured crystal lies at 1.13 Å, and in the relaxed one those two lie 1.16 Å apart. Either the calculation or the measurement may be at fault, since published coordinates are often much less sure than the cell."], "notes_on_the_results": {"notes": ["DFT reaches this structure both by itself and after a learned potential has taken the relaxation's first steps. No distortion of lower symmetry was looked for, except any that an order of spins or orbitals brings, so the crystal may be unstable against one.", "Its volume ends 8% smaller and its cell's b ends 7% shorter than in the measured structure from which it began. The calculation leaves out thermal and zero-point expansion.", "The strongest bonds, judged by their lengths, form separate C₁₄H₉ONS groups, and the shortest contact between those is H–H at 2.24 Å. Between atoms other than H it is C–O at 3.21 Å.", "No moments survive from a start with parallel spins.", "The band gap is indirect, from Γ to the zone-boundary point k = (0.5, 0, −0.5). The least direct gap lies at the zone-boundary point k = (0.5, 0, −0.5). Here k is in the reciprocal axes of the conventional cell."]}, "run_times": {"relaxation_and_ground_state": ["The learned potential PET-MAD, first guess at the structure, which DFT may not use (52 atoms): 22 s on 4 vCPUs (Intel Xeon).", "r²SCAN+rVV10 single point, 2 runs (52 atoms, 18 k-points, spin-polarised): 18 to 23 s each on 16 vCPUs (AMD EPYC).", "r²SCAN+rVV10 relaxation, 5 runs (52 atoms): from 9 s (12 k-points, 2 steps) to 46 s (18 k-points, 13 steps) on 16 vCPUs (AMD EPYC), summing to 1.9 min.", "r²SCAN+rVV10 single point with band energies, 2 runs (52 atoms, 18 k-points): 14 s (bands at 10 k-points) and 30 s (bands at 56 k-points) on 16 vCPUs (AMD EPYC).", "Together these used 55 vCPU-minutes."]}}